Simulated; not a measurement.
{"material": "amorphous SiO₂/largely crystalline HfO₂ with an oxide layer of 50% Nd and 50% Sc, at 3.6×10¹⁴ cations/cm²", "family": "thinner and thicker dipole layers between amorphous silica and largely crystalline hafnia", "design": {"dopant": "Sc", "codopant": "Nd", "share": 50, "cations": 4}, "added_cations_1e14_per_cm2": {"Nd": 1.81, "Sc": 1.81}, "method": "Learned potentials made this structure. NEP89 quenched the two films, and PET-MAD relaxed them, and then, with every mass set to 25 u, melted the middle of the stack at 5000 K, held it at 3200 K for 4.5 ps, cooled it to 1400 K in 9 ps and then to 100 K, and relaxed it. r²SCAN in our DFT code at 500 eV (PAW, Γ point, dipole correction) then relaxed it for up to 12 steps, towards 0.12 eV/Å. Atoms tagged 0 stayed where the potentials put them, and those tagged 2 moved as one body. The undoped stacks' and crystalline oxides' values were calculated beforehand in our DFT code, with the same PAW files. A threshold shift is the vacuum step of a blank, which is the same stack with a layer of HfO₂, less this stack's. The learned potential is poor for open 4f shells, so it melted La in place of Nd, and only the DFT relaxation tells the two apart. There Nd is trivalent, with its 4f electrons held in the core, so their levels are left out of the gap. The blank's layer has as many cations as this one. What HSE06 adds to the blank is taken from a blank with eight. No cell was tested for whether bonds still join the silica to the hafnia.", "check_against_measurements": "At this dose the method failed its check. With La, Al and Y, mean shifts from the blank were 0.165 V off, where predicting no shift gives 0.166, though the three came out in the measured order. From the stack with no layer, which wasn't the check's zero, they were 0.05 V off. The measured values were interpolated or scaled from other doses, and the other elements and quantities are unchecked at this one. No measured shift was compared for Nd. Measured with Sc alone, in other stacks: −0.05 V for a whole film of its oxide, with fixed charge taken out (Adachi et al., ECS Transactions 11(4), 157, 2007).", "limits": "There is no silicon channel, gate metal or fixed charge, and the layer was put at the interface by hand. The potentials have no explicit long-range electrostatics. PET-MAD's energies favour large dipoles more than r²SCAN's do, so it probably exaggerates differences between layers. The slab's free faces can set its gap. The melt's height is fixed by an assumed volume for each oxide, which the added thickness mostly repeats.", "note": "This is one small glass. Its step scatters from glass to glass by 0.6 to 1.2 V, depending on the layer, so only the mean of many is a prediction. A state's shares are as our DFT code divides it among the atoms, and another division would give other shares.", "caution": "Some of these results are doubtful; see the notes after them.", "zero_of_the_shifts": "The blank only adds HfO₂ to HfO₂, which should shift nothing, yet its vacuum step lies 0.21 ± 0.05 V from that of the stack with no layer, for an unknown cause. So the zero of these shifts is unsure by about that much, and those from the blank were mostly more negative than the measured ones.", "threshold_shift_of_all_cells_V": {"mean": -0.239, "standard_error": 0.07, "cells": 127, "mean_from_the_stack_with_no_layer": -0.028}, "r2SCAN": {"vacuum_step_hafnia_less_silica_eV": -2.356, "slab_gap_eV": 3.197, "highest_filled_state_shares": {"Si": 0.05, "O": 0.95, "Hf": 0.0, "Sc": 0.0, "Nd": 0.01}, "lowest_empty_state_shares": {"Si": 0.0, "O": 0.39, "Hf": 0.61, "Sc": 0.0, "Nd": 0.0}, "threshold_shift_V": 0.417, "largest_force_left_eV_per_angstrom": 0.502, "dopants": {"Nd": {"effective_coordination_number": 6.67, "oxygen_bond_angstrom": 2.492, "share_of_its_oxygens_on_Si": 0.64, "share_of_its_oxygens_on_Hf": 0.43}, "Sc": {"effective_coordination_number": 4.55, "oxygen_bond_angstrom": 2.084, "share_of_its_oxygens_on_Si": 0.55, "share_of_its_oxygens_on_Hf": 0.55}}, "Si_O_Si_bridges": 41, "oxygens_on_one_Si": 14, "O_O_bonds": 0}, "structure_from_the_learned_potentials": {"cell_angstrom": [10.5, 10.5, 28.0], "elements": "Si O O Si O O O O O O O O O O Si O O O O Si O Si O Si O O O Si O O Si O Si Si O O O O O Si O O Si Si Si Si Si O O O O O O Si Si O O O Si Si Si Si O O O O O O Si Si O O O O O Hf O O Hf Hf O O O Hf Hf O Hf O Hf O O Hf O O O O O O O O O O Hf Hf O Hf O Hf Hf Hf O O Hf O O O O O O O O Hf O O O O O O Hf O O Hf O Hf Hf O Hf O Hf Hf Hf O O O O O Sc Nd O O Nd Sc O O", "tags": "0110000011001011011111110101001001100110111010111110011011000011000001101222211212122212221112222212212111211111211122111211212112221111222121221111111111", "positions_angstrom": [[5.218, 5.362, 8.236], [1.494, 6.69, 12.303], [5.969, 2.472, 10.046], [4.324, 3.213, 6.347], [1.137, 1.319, 6.162], [6.629, 0.207, 6.365], [0.399, 10.289, 8.317], [4.559, 6.758, 7.677], [2.438, 4.022, 10.388], [5.576, 5.072, 16.598], [2.836, 3.386, 5.705], [2.194, 7.564, 6.893], [0.904, 8.296, 10.164], [7.838, 1.337, 8.482], [1.552, 2.893, 9.623], [10.318, 5.945, 10.371], [4.456, 1.588, 6.476], [8.811, 9.021, 9.732], [8.206, 6.258, 13.524], [7.681, 2.025, 13.926], [5.054, 5.43, 9.803], [4.325, 8.748, 10.242], [3.584, 9.932, 11.103], [5.801, 3.149, 11.545], [0.028, 6.51, 5.744], [6.97, 0.129, 10.624], [10.154, 7.907, 7.898], [0.435, 7.184, 11.259], [5.563, 3.87, 5.471], [4.366, 4.037, 7.769], [7.376, 3.03, 18.012], [4.326, 9.26, 6.524], [7.028, 4.199, 6.172], [9.61, 4.799, 9.394], [9.768, 7.909, 12.15], [3.38, 8.829, 8.889], [7.637, 2.713, 6.381], [4.433, 7.448, 11.282], [4.258, 2.906, 11.919], [1.472, 2.885, 6.441], [1.942, 1.489, 10.337], [7.275, 8.116, 11.758], [8.362, 7.762, 12.924], [0.607, 7.782, 6.574], [2.975, 3.915, 11.919], [0.201, 0.11, 6.695], [7.315, 9.046, 10.419], [6.098, 4.793, 11.867], [7.766, 3.597, 14.483], [6.866, 2.399, 12.492], [0.864, 10.222, 11.918], [1.792, 2.91, 8.033], [9.182, 0.542, 6.384], [4.893, 5.882, 11.335], [6.448, 1.058, 9.395], [9.522, 5.233, 7.794], [5.915, 8.589, 9.698], [9.0, 5.26, 16.686], [10.381, 8.952, 9.13], [7.81, 1.194, 6.881], [5.103, 0.162, 6.917], [3.623, 8.076, 7.463], [0.002, 3.426, 9.732], [8.283, 4.484, 10.232], [5.194, 0.178, 8.525], [0.514, 9.245, 5.86], [6.644, 5.122, 7.468], [0.252, 3.848, 5.968], [9.777, 5.136, 6.207], [2.293, 0.396, 11.554], [8.831, 2.601, 17.375], [8.309, 4.967, 5.485], [5.553, 9.922, 16.767], [5.626, 8.556, 20.705], [5.627, 5.837, 20.52], [2.129, 7.091, 22.102], [2.128, 5.838, 20.52], [7.268, 7.13, 18.593], [9.062, 6.364, 18.395], [5.624, 1.836, 22.093], [6.052, 2.548, 17.184], [3.874, 0.543, 22.458], [3.928, 9.97, 18.886], [7.375, 9.674, 20.99], [0.376, 4.428, 21.008], [2.123, 3.311, 20.711], [1.796, 2.089, 14.401], [7.372, 2.983, 22.528], [9.122, 1.836, 22.096], [9.125, 3.314, 20.715], [7.059, 0.85, 14.818], [4.137, 3.54, 16.981], [7.312, 4.476, 18.773], [7.374, 8.238, 22.524], [2.119, 0.587, 20.507], [9.129, 5.842, 20.526], [9.122, 0.589, 20.507], [2.127, 8.558, 20.704], [7.056, 7.518, 15.758], [0.373, 2.982, 22.529], [5.624, 0.585, 20.506], [7.334, 1.862, 19.123], [3.875, 4.426, 21.0], [2.165, 0.818, 18.437], [0.379, 5.083, 18.723], [5.695, 6.042, 18.391], [3.877, 8.239, 22.523], [2.283, 6.026, 18.325], [7.317, 9.483, 15.691], [0.08, 3.782, 16.955], [1.806, 3.648, 12.973], [3.938, 4.704, 18.833], [5.626, 7.09, 22.103], [3.83, 7.909, 15.144], [4.117, 7.233, 18.252], [3.861, 1.965, 18.278], [7.372, 0.541, 22.463], [3.879, 5.794, 22.475], [1.934, 7.566, 17.071], [9.011, 10.072, 16.634], [0.895, 2.22, 17.9], [3.876, 9.674, 20.986], [7.384, 9.974, 18.827], [2.269, 4.74, 16.819], [7.376, 5.794, 22.48], [0.666, 0.479, 14.969], [9.126, 8.56, 20.712], [10.012, 7.841, 17.753], [8.996, 0.623, 18.41], [5.626, 3.31, 20.709], [0.384, 5.795, 22.483], [2.122, 1.836, 22.095], [0.33, 10.206, 18.8], [5.602, 0.69, 18.409], [3.795, 8.718, 16.879], [2.296, 10.113, 16.837], [0.377, 9.676, 20.988], [0.371, 0.541, 22.464], [9.128, 7.093, 22.109], [0.48, 9.106, 16.489], [7.375, 4.428, 21.005], [2.704, 1.098, 12.942], [3.873, 2.984, 22.524], [0.38, 8.239, 22.522], [0.498, 8.266, 14.763], [3.341, 2.559, 15.517], [10.182, 10.206, 13.461], [2.153, 6.618, 14.432], [0.408, 3.456, 15.12], [8.359, 9.056, 13.925], [8.982, 4.159, 12.37], [7.426, 5.599, 15.376], [9.143, 1.632, 13.284], [3.692, 5.339, 12.296]]}, "structure_after_r2SCAN": {"cell_angstrom": [10.5, 10.5, 28.0], "elements": "Si O O Si O O O O O O O O O O Si O O O O Si O Si O Si O O O Si O O Si O Si Si O O O O O Si O O Si Si Si Si Si O O O O O O Si Si O O O Si Si Si Si O O O O O O Si Si O O O O O Hf O O Hf Hf O O O Hf Hf O Hf O Hf O O Hf O O O O O O O O O O Hf Hf O Hf O Hf Hf Hf O O Hf O O O O O O O O Hf O O O O O O Hf O O Hf O Hf Hf O Hf O Hf Hf Hf O O O O O Sc Nd O O Nd Sc O O", "tags": "0110000011001011011111110101001001100110111010111110011011000011000001101222211212122212221112222212212111211111211122111211212112221111222121221111111111", "positions_angstrom": [[5.218, 5.362, 8.236], [1.07, 6.34, 12.309], [6.038, 2.54, 10.047], [4.324, 3.213, 6.347], [1.137, 1.319, 6.162], [6.629, 0.207, 6.365], [0.399, 10.289, 8.317], [4.559, 6.758, 7.677], [2.638, 4.258, 10.138], [5.881, 5.431, 16.025], [2.836, 3.386, 5.705], [2.194, 7.564, 6.893], [0.955, 8.277, 10.133], [7.838, 1.337, 8.482], [1.688, 3.047, 9.599], [10.064, 6.124, 10.276], [4.456, 1.588, 6.476], [8.826, 9.087, 9.689], [8.484, 6.443, 13.329], [7.957, 2.264, 13.694], [5.112, 5.472, 9.806], [4.412, 8.81, 10.162], [3.786, 10.049, 11.009], [5.93, 3.289, 11.535], [0.028, 6.51, 5.744], [6.946, 0.151, 10.616], [10.154, 7.907, 7.898], [0.334, 7.209, 11.193], [5.563, 3.87, 5.471], [4.366, 4.037, 7.769], [7.735, 3.472, 17.512], [4.326, 9.26, 6.524], [7.028, 4.199, 6.172], [9.53, 4.802, 9.413], [9.871, 8.261, 12.032], [3.38, 8.829, 8.889], [7.637, 2.713, 6.381], [4.474, 7.542, 11.251], [4.338, 3.086, 11.815], [1.472, 2.885, 6.441], [2.204, 1.689, 10.32], [7.319, 8.201, 11.7], [8.48, 7.943, 12.786], [0.607, 7.782, 6.574], [3.058, 4.04, 11.687], [0.201, 0.11, 6.695], [7.33, 9.097, 10.343], [6.093, 4.947, 11.929], [8.166, 3.835, 14.203], [6.765, 2.421, 12.586], [1.076, 10.378, 11.731], [1.792, 2.91, 8.033], [9.182, 0.542, 6.384], [4.924, 5.975, 11.322], [6.454, 1.112, 9.4], [9.522, 5.233, 7.794], [5.976, 8.578, 9.6], [9.386, 5.67, 16.197], [10.381, 8.952, 9.13], [7.81, 1.194, 6.881], [5.103, 0.162, 6.917], [3.623, 8.076, 7.463], [0.176, 3.621, 9.866], [8.362, 4.312, 10.362], [5.194, 0.178, 8.525], [0.514, 9.245, 5.86], [6.644, 5.122, 7.468], [0.252, 3.848, 5.968], [9.777, 5.136, 6.207], [2.533, 0.529, 11.46], [9.223, 3.05, 16.921], [8.309, 4.967, 5.485], [5.814, 10.369, 16.286], [5.999, 9.034, 20.148], [6.0, 6.315, 19.964], [2.502, 7.57, 21.545], [2.501, 6.316, 19.964], [7.735, 7.612, 18.485], [9.424, 6.789, 17.909], [5.997, 2.314, 21.537], [6.408, 2.998, 16.684], [4.247, 1.021, 21.902], [4.266, 10.461, 18.355], [7.748, 10.152, 20.434], [0.749, 4.907, 20.451], [2.496, 3.789, 20.155], [2.035, 2.254, 14.158], [7.745, 3.461, 21.971], [9.496, 2.314, 21.54], [9.498, 3.792, 20.158], [7.616, 1.108, 14.776], [4.47, 4.026, 16.495], [7.66, 4.959, 18.18], [7.748, 8.716, 21.968], [2.492, 1.066, 19.95], [9.502, 6.32, 19.97], [9.495, 1.067, 19.951], [2.5, 9.036, 20.147], [7.155, 7.678, 15.958], [0.746, 3.461, 21.973], [5.997, 1.063, 19.95], [7.691, 2.327, 18.634], [4.248, 4.904, 20.444], [2.577, 1.281, 17.892], [0.779, 5.493, 18.226], [6.192, 6.673, 17.706], [4.25, 8.718, 21.966], [2.67, 6.522, 17.813], [7.646, 9.717, 15.629], [0.448, 4.261, 16.454], [1.75, 3.466, 12.449], [4.293, 5.236, 18.256], [5.999, 7.568, 21.546], [4.167, 8.285, 14.571], [4.509, 7.731, 17.696], [4.232, 2.469, 17.81], [7.745, 1.02, 21.906], [4.252, 6.273, 21.919], [2.336, 8.032, 16.515], [9.435, 10.316, 16.315], [1.338, 2.678, 17.25], [4.249, 10.152, 20.43], [7.712, 10.45, 18.183], [2.585, 5.311, 16.22], [7.75, 6.273, 21.924], [0.76, 0.782, 14.697], [9.5, 9.039, 20.156], [10.54, 8.216, 17.45], [9.378, 1.11, 17.879], [5.999, 3.788, 20.152], [0.757, 6.274, 21.927], [2.495, 2.314, 21.538], [0.738, 10.711, 18.252], [5.935, 1.191, 17.88], [4.151, 9.155, 16.263], [2.701, 10.61, 16.255], [0.75, 10.154, 20.432], [0.744, 1.019, 21.907], [9.502, 7.571, 21.552], [0.871, 9.55, 16.09], [7.748, 4.906, 20.449], [2.988, 1.106, 12.899], [4.246, 3.462, 21.968], [0.753, 8.717, 21.966], [0.774, 8.655, 14.369], [3.601, 3.014, 15.092], [10.322, 10.36, 13.175], [2.388, 6.991, 14.152], [0.664, 3.861, 14.601], [8.447, 9.169, 13.855], [9.888, 4.263, 12.375], [7.704, 5.73, 14.985], [9.356, 1.888, 12.908], [3.625, 5.485, 12.252]]}, "notes_on_the_results": {"known_limit": "Where our DFT code holds a lanthanide's 4f shell in the core, it uses pslibrary's PAW files with an added f projector. That projector was set by agreement with VASP, so a repeat in VASP isn't wholly independent. "}, "run_times": ["melt and quench of 2 cells with the learned potential PET-MAD, 64 runs (154 atoms): 2,997 to 4,966 s each on 4 vCPUs (AMD EPYC, Intel Xeon).", "r²SCAN relaxation in our DFT code, 128 runs (154 atoms): 98 to 805 s each on 16 vCPUs (AMD EPYC, Intel Xeon).", "HSE06 single point in our DFT code, 4 runs (154 atoms): 372 to 585 s each on 16 vCPUs (AMD EPYC)."]}